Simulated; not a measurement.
{"formula": "TaNbMo2", "space_group": "P4/mmm", "property": "orbital make-up of the electronic states", "method": {"name": "r²SCAN, with Löwdin's projections of the states", "program": "our DFT code", "known_error": "In our tests on 61 crystals, our DFT code and VASP agreed within 0.05 eV on a centre and 1 point on a share nine times in ten, but another choice of orbitals often changes a share by 10 to 60% of itself, and typically moves a centre by 0.1 eV, or by 0.3 for an early metal's d and 0.7 for a metal's p."}, "notes": ["Our DFT code projects the states on free atoms' orbitals, made orthogonal by Löwdin's method, and our own script averages over energy, so counts and shares are approximate.", "A shell's centre is the mean energy of the middle 80% of its filled states, over all its element's atoms, and its marks are the means around their 10% and 90% points. Its count includes its share of the bonds, so a formally empty shell has one too.", "Energies are from the Fermi level, and states are counted down to −17 eV. A shell may have gaps between its marks, so its centre is a mean and needn't be a level. Weight in a distant band can pull a mark far out, and the centre too.", "Densities of states are of both spins, and are converged to about 5%, except beside narrow peaks and in dips. Those at the Fermi level are averaged over about 0.1 eV, so beside a steep edge they take in its tail.", "The rest of the states lies in shells that aren't named, such as most elements' outer s, or in no orbital, as between the atoms. Most metals' empty p shells aren't projected on, so their neighbours' counts and shares take in part of that weight.", "These states are calculated without spin–orbit coupling, which would split Ta 5d."], "structure": {"cell": {"a": 3.216, "c": 6.439}, "sites": [["Ta", "1a", 0, 0, 0], ["Nb", "1b", 0, 0, 0.5], ["Mo", "2h", 0.5, 0.5, 0.2503]], "relaxed_in": "r²SCAN", "starting_structure": "a calculated one from the Open Quantum Materials Database"}, "values": {"filled_shells": {"Ta 5d": {"electrons_per_atom": 3.9, "centre_eV": -2.11, "lower_mark_eV": -3.9, "upper_mark_eV": -0.5}, "Nb 4d": {"electrons_per_atom": 4.2, "centre_eV": -2.05, "lower_mark_eV": -3.8, "upper_mark_eV": -0.6}, "Mo 4d": {"electrons_per_atom": 5.3, "centre_eV": -1.99, "lower_mark_eV": -3.8, "upper_mark_eV": -0.5}}, "states_at_the_fermi_level_per_eV_per_atom": 0.55, "mean_states_per_eV_per_atom_in_ranges_from_the_fermi_level": {"−1.5 to 0 eV": 1.26, "−0.3 to 0 eV": 0.75, "0 to 0.3 eV": 0.55, "0 to 1.5 eV": 0.43}, "shares_at_the_fermi_level_percent": {"Mo 4d": 47, "Ta 5d": 16, "Nb 4d": 16, "the rest": 21}, "states_at_the_fermi_level_per_eV_per_atom_of_its_element": {"Ta 5d": 0.36, "Nb 4d": 0.35, "Mo 4d": 0.52}}, "ground_state": {"method": "r²SCAN", "program": "our DFT code", "energy_above_hull_meV_per_atom": 1, "magnetic_order": "none"}, "notes_on_the_results": {"notes": ["Within 1.5 eV of the Fermi level the density of states, per eV and atom and averaged over about 0.1 eV, is highest (1.83) at −0.80 eV. It stays above half of that from −2.38 to −0.23 eV, which reaches beyond those 1.5 eV. Within 1.5 eV of the Fermi level it is lowest (0.26) at +1.00 eV."]}, "run_times": {"this_property": ["Our DFT code, r²SCAN single point with density of states (4 atoms, 726 k-points, 4,000-point k-mesh for the density of states): 20 s on 4 vCPUs (AMD EPYC)."]}}